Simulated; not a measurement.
{"material": "amorphous BeO on SiGe", "family": "amorphous insulators on silicon, germanium and other cubic channels", "design": {"channel": "SiGe", "host": "Be", "guest": null, "share": 0.4, "nitrogen": 0}, "what": "one periodic stack of amorphous BeO and SiGe(001), with two interfaces", "formula": "Be88Ge44O104Si44", "method": "A stack is periodic, with two abrupt interfaces on SiGe(001), and has no native oxide, interlayer, hydrogen or fixed charge. The insulator has just enough extra anions to take the electrons of the faces' cut bonds. The channel is an unstrained, ordered cell of eight atoms, and not a random alloy. The insulator was melted and quenched between the faces by the learned potential PET-MAD, with every mass set to 25 u, under restraints that keep the channel whole, its back bonds free of anions, the anions apart and the film unpolarised. Then r²SCAN relaxed it for up to about eight steps at one k-point, with the channel's inner planes held, and lined up the two sides by the potentials at their atoms. The insulator's edges are medians over 6 cells of the glass alone, which PET-MAD quenched and r²SCAN relaxed. They are from PBE0 with 1/ε∞ of exact exchange, in one snapshot of PET-MAD's zero-point and 300 K vibrations. The channel's edges are HSE06's at r²SCAN's lattice, with the valence edge raised as spin–orbit coupling raises r²SCAN's. The code is our DFT code, but for the channel's lattice and spin–orbit shift and the glass's ε∞, which are VASP's.", "check_against_measurements": {"summary": "This method failed its check, against internal photoemission from one group on 12 channels and photoemission from seven groups on silicon. Between channels, a change in the insulator's conduction edge over the channel's valence edge was 0.68 eV off (root mean square), where 0.5 was allowed and predicting no change gives 0.70. A change of insulator was 0.69 eV off for electrons, against 0.64, and 0.87 for holes, against 0.92. Without silica, both were about twice as far off as predicting no change. Against internal photoemission, the conduction edges of insulators other than silica lay 0.5 eV too low on silicon, on average, and 0.5 eV too high on germanium. Barriers for holes were 0.7 eV too high on average, and Al₂O₃'s and HfO₂'s on silicon 0.9 to 2.3 eV too high. Nine of the alloy channels weren't compared, SiGe among them. The channel's gap, which the barrier for electrons subtracts, is unchecked, as are the density, the permittivity and the bonds.", "properties": {}}, "caveats": ["The potential feels no long-range field, and it sets where the ions near the interface end up, and so the interface's dipole. Melting eight pairs again in r²SCAN moved their mean barriers by up to 0.7 eV, and the standard errors leave that out.", "A stack has a gap if r²SCAN gives it over 0.3 eV at its one k-point. The others are averaged in, and the mean is unsound if they are the majority.", "By our own rule, a cell is partly crystallised if its cations' strongest Bragg peak is over half a perfect crystal's. Glassy ones have 0.15 to 0.4 of it, and some lie between.", "The hybrid's gaps of these glasses can miss those of real films by about 2 eV either way. Silica's is 9.9 eV against a measured 8.9 (Afanas'ev and Stesmans, 2000)."], "this_stack": {"electron_barrier_ev": 3.152, "hole_barrier_ev": 4.303, "r2scan_gap_at_one_k_point_ev": 1.135}, "mean_of_all_stacks": {"electron_barrier_ev": 3.646, "hole_barrier_ev": 3.808, "percent_with_a_gap": 80.0}, "partly_crystallised": false, "strongest_bragg_peak_of_the_cations": 0.16, "mean_atom_of_the_channel_faces": {"bonds_to_insulator_anions": 2.0, "bonds_to_insulator_cations": 0.0, "bonds_along_the_face": 0.0, "share_with_under_four_bonds": 0.0}, "largest_force_left_ev_angstrom": 0.075, "quench_ps": 15.6, "structure_from_learned_potential": {"lattice_angstrom": [[11.106, 0.0, 0.0], [0.0, 11.106, 0.0], [0.0, 0.0, 29.133]], "sites_fractional": [["Si", 0.0233, 0.0279, 0.4816], ["Ge", 0.2441, 0.2367, 0.4816], ["Si", 0.0234, 0.514, 0.4763], ["Ge", 0.235, 0.735, 0.4737], ["Si", 0.5181, 0.015, 0.4782], ["Ge", 0.7326, 0.2248, 0.4751], ["Si", 0.5143, 0.5131, 0.4749], ["Ge", 0.7251, 0.7263, 0.4804], ["Si", 0.1339, 0.3807, 0.4303], ["Ge", 0.3799, 0.1226, 0.4309], ["Si", 0.1165, 0.8811, 0.4315], ["Ge", 0.3813, 0.6229, 0.4272], ["Si", 0.6278, 0.3795, 0.4294], ["Ge", 0.8832, 0.1203, 0.4297], ["Si", 0.6204, 0.8724, 0.4315], ["Ge", 0.881, 0.6265, 0.4318], ["Si", 0.006, 0.2528, 0.3833], ["Ge", 0.2475, 0.0001, 0.3829], ["Si", 0.0009, 0.7533, 0.3828], ["Ge", 0.2513, 0.5011, 0.3803], ["Si", 0.5034, 0.2519, 0.3829], ["Ge", 0.748, 0.998, 0.3829], ["Si", 0.5028, 0.7527, 0.3816], ["Ge", 0.7537, 0.5022, 0.3821], ["Si", 0.1223, 0.125, 0.3336], ["Ge", 0.3778, 0.375, 0.3336], ["Si", 0.1223, 0.625, 0.3336], ["Ge", 0.3778, 0.875, 0.3336], ["Si", 0.6223, 0.125, 0.3336], ["Ge", 0.8778, 0.375, 0.3336], ["Si", 0.6223, 0.625, 0.3336], ["Ge", 0.8778, 0.875, 0.3336], ["Si", 0.0027, 0.0, 0.2859], ["Ge", 0.2472, 0.25, 0.2859], ["Si", 0.0027, 0.5, 0.2859], ["Ge", 0.2472, 0.75, 0.2859], ["Si", 0.5027, 0.0, 0.2859], ["Ge", 0.7472, 0.25, 0.2859], ["Si", 0.5027, 0.5, 0.2859], ["Ge", 0.7472, 0.75, 0.2859], ["Si", 0.1223, 0.375, 0.2383], ["Ge", 0.3778, 0.125, 0.2383], ["Si", 0.1223, 0.875, 0.2383], ["Ge", 0.3778, 0.625, 0.2383], ["Si", 0.6223, 0.375, 0.2383], ["Ge", 0.8778, 0.125, 0.2383], ["Si", 0.6223, 0.875, 0.2383], ["Ge", 0.8778, 0.625, 0.2383], ["Si", 0.0027, 0.25, 0.1906], ["Ge", 0.2472, 0.0, 0.1906], ["Si", 0.0027, 0.75, 0.1906], ["Ge", 0.2472, 0.5, 0.1906], ["Si", 0.5027, 0.25, 0.1906], ["Ge", 0.7472, 0.0, 0.1906], ["Si", 0.5027, 0.75, 0.1906], ["Ge", 0.7472, 0.5, 0.1906], ["Si", 0.1223, 0.125, 0.143], ["Ge", 0.3778, 0.375, 0.143], ["Si", 0.1223, 0.625, 0.143], ["Ge", 0.3778, 0.875, 0.143], ["Si", 0.6223, 0.125, 0.143], ["Ge", 0.8778, 0.375, 0.143], ["Si", 0.6223, 0.625, 0.143], ["Ge", 0.8778, 0.875, 0.143], ["Si", 0.0031, 0.0027, 0.098], ["Ge", 0.2563, 0.2443, 0.0965], ["Si", 0.0076, 0.4979, 0.0935], ["Ge", 0.2578, 0.7423, 0.0937], ["Si", 0.5068, 0.9968, 0.094], ["Ge", 0.7447, 0.2531, 0.095], ["Si", 0.499, 0.5067, 0.0945], ["Ge", 0.7539, 0.7395, 0.0963], ["Si", 0.1424, 0.3752, 0.0496], ["Ge", 0.3889, 0.1277, 0.0464], ["Si", 0.1324, 0.881, 0.0547], ["Ge", 0.3919, 0.6296, 0.0389], ["Si", 0.6168, 0.3804, 0.049], ["Ge", 0.8863, 0.1352, 0.0511], ["Si", 0.6308, 0.8643, 0.0501], ["Ge", 0.8808, 0.619, 0.0446], ["Si", 0.0261, 0.2469, 0.0058], ["Ge", 0.2328, 0.0225, 0.0037], ["Si", 0.006, 0.7681, 0.0099], ["Ge", 0.288, 0.4655, 0.9944], ["Si", 0.502, 0.2612, 0.9987], ["Ge", 0.7841, 0.9751, 0.0103], ["Si", 0.5421, 0.7414, 0.9927], ["Ge", 0.7284, 0.5061, 0.9958], ["Be", 0.3168, 0.7659, 0.8742], ["O", 0.7702, 0.3857, 0.7196], ["O", 0.5898, 0.6293, 0.4977], ["O", 0.7833, 0.7703, 0.5315], ["O", 0.7463, 0.375, 0.8349], ["O", 0.4888, 0.1169, 0.818], ["Be", 0.9545, 0.2229, 0.7973], ["Be", 0.1354, 0.0444, 0.5999], ["Be", 0.8512, 0.5895, 0.8785], ["O", 0.5848, 0.0186, 0.8928], ["O", 0.9341, 0.5473, 0.9184], ["O", 0.2243, 0.6462, 0.5973], ["O", 0.5946, 0.8117, 0.8602], ["O", 0.9276, 0.1892, 0.7441], ["O", 0.3988, 0.1922, 0.8953], ["O", 0.0957, 0.5738, 0.7799], ["O", 0.392, 0.5001, 0.648], ["O", 0.2877, 0.7992, 0.526], ["Be", 0.7489, 0.7911, 0.5835], ["Be", 0.2301, 0.9443, 0.8075], ["O", 0.0446, 0.7564, 0.577], ["Be", 0.0354, 0.53, 0.8748], ["Be", 0.676, 0.006, 0.6201], ["Be", 0.6931, 0.6088, 0.6133], ["Be", 0.6479, 0.4092, 0.5972], ["O", 0.795, 0.6269, 0.7068], ["O", 0.6023, 0.1981, 0.9652], ["Be", 0.1021, 0.525, 0.6596], ["O", 0.5148, 0.1798, 0.6723], ["O", 0.7954, 0.2437, 0.5311], ["O", 0.3137, 0.0374, 0.6731], ["O", 0.9658, 0.97, 0.5282], ["O", 0.6475, 0.5174, 0.6543], ["Be", 0.4239, 0.7146, 0.7335], ["O", 0.579, 0.3433, 0.8947], ["O", 0.3712, 0.8409, 0.6034], ["Be", 0.8496, 0.0716, 0.6579], ["Be", 0.9907, 0.894, 0.7918], ["O", 0.9678, 0.0513, 0.9149], ["Be", 0.4431, 0.3266, 0.894], ["Be", 0.5061, 0.5033, 0.7506], ["Be", 0.245, 0.1721, 0.6661], ["Be", 0.888, 0.0091, 0.585], ["O", 0.2616, 0.0794, 0.8354], ["Be", 0.7474, 0.502, 0.6918], ["O", 0.3698, 0.4343, 0.8743], ["O", 0.5882, 0.5591, 0.8563], ["Be", 0.1304, 0.0993, 0.8193], ["O", 0.9483, 0.8126, 0.9096], ["O", 0.5421, 0.9965, 0.7277], ["Be", 0.6634, 0.9405, 0.8538], ["O", 0.1747, 0.1738, 0.6185], ["Be", 0.5945, 0.1085, 0.7857], ["Be", 0.8834, 0.3294, 0.7413], ["Be", 0.2517, 0.047, 0.7208], ["O", 0.1285, 0.617, 0.4998], ["O", 0.3089, 0.6544, 0.7558], ["Be", 0.6504, 0.3244, 0.731], ["Be", 0.2953, 0.7, 0.8035], ["Be", 0.4887, 0.1088, 0.8702], ["O", 0.0183, 0.632, 0.6494], ["Be", 0.0736, 0.1284, 0.9297], ["Be", 0.3507, 0.3651, 0.7857], ["O", 0.4447, 0.4219, 0.5073], ["O", 0.0746, 0.2168, 0.8214], ["O", 0.7781, 0.6988, 0.8729], ["O", 0.0066, 0.5493, 0.566], ["O", 0.7546, 0.3236, 0.6126], ["O", 0.4471, 0.4613, 0.794], ["Be", 0.8289, 0.8602, 0.7226], ["O", 0.1459, 0.4196, 0.6247], ["Be", 0.448, 0.5341, 0.8434], ["O", 0.0922, 0.9809, 0.7965], ["Be", 0.3461, 0.8655, 0.933], ["O", 0.0762, 0.6953, 0.9697], ["O", 0.4172, 0.1205, 0.6002], ["O", 0.4645, 0.9794, 0.5301], ["Be", 0.3303, 0.9188, 0.5551], ["O", 0.1029, 0.6557, 0.8846], ["O", 0.4952, 0.832, 0.9527], ["O", 0.6882, 0.8296, 0.7239], ["O", 0.9179, 0.8246, 0.6859], ["Be", 0.8798, 0.4165, 0.8283], ["Be", 0.4712, 0.8011, 0.833], ["O", 0.5529, 0.9432, 0.6408], ["O", 0.8577, 0.1329, 0.6096], ["Be", 0.023, 0.1791, 0.6997], ["O", 0.3111, 0.2526, 0.5392], ["Be", 0.288, 0.1462, 0.5771], ["O", 0.1925, 0.5156, 0.6966], ["O", 0.8197, 0.6821, 0.6166], ["O", 0.5454, 0.6274, 0.7303], ["Be", 0.9885, 0.6335, 0.8011], ["O", 0.6339, 0.6341, 0.9761], ["Be", 0.5184, 0.482, 0.669], ["Be", 0.2713, 0.1543, 0.8829], ["O", 0.1097, 0.1313, 0.9851], ["Be", 0.5631, 0.6269, 0.5591], ["Be", 0.4195, 0.9129, 0.7394], ["Be", 0.7455, 0.2045, 0.5827], ["O", 0.0187, 0.9682, 0.6079], ["O", 0.7563, 0.987, 0.9515], ["O", 0.9685, 0.0421, 0.6865], ["Be", 0.8581, 0.8127, 0.8699], ["Be", 0.9023, 0.3982, 0.9288], ["Be", 0.5236, 0.8861, 0.9014], ["Be", 0.1873, 0.6529, 0.9334], ["Be", 0.6717, 0.686, 0.7196], ["O", 0.7221, 0.0437, 0.6775], ["O", 0.7558, 0.1828, 0.9025], ["O", 0.2847, 0.7433, 0.9251], ["O", 0.2221, 0.5101, 0.9409], ["Be", 0.6468, 0.6805, 0.8637], ["O", 0.154, 0.2113, 0.902], ["O", 0.5259, 0.3918, 0.7143], ["O", 0.9233, 0.5508, 0.8359], ["Be", 0.2411, 0.2758, 0.7353], ["O", 0.9534, 0.3725, 0.7848], ["Be", 0.9096, 0.3248, 0.5368], ["Be", 0.0231, 0.9071, 0.6626], ["O", 0.8091, 0.945, 0.8595], ["O", 0.369, 0.233, 0.7592], ["Be", 0.0841, 0.2858, 0.6248], ["O", 0.9277, 0.3341, 0.8776], ["Be", 0.5261, 0.214, 0.6166], ["Be", 0.2021, 0.57, 0.7441], ["Be", 0.8047, 0.0154, 0.8099], ["Be", 0.6716, 0.0878, 0.9291], ["Be", 0.3305, 0.7257, 0.5709], ["Be", 0.3496, 0.57, 0.6065], ["O", 0.9473, 0.4054, 0.4981], ["O", 0.7772, 0.9276, 0.5976], ["O", 0.6161, 0.1187, 0.4923], ["O", 0.6668, 0.9887, 0.8005], ["Be", 0.2425, 0.4507, 0.8902], ["O", 0.277, 0.9785, 0.9498], ["O", 0.1625, 0.1584, 0.7156], ["Be", 0.0716, 0.2925, 0.8677], ["O", 0.2199, 0.8062, 0.829], ["O", 0.9187, 0.8815, 0.9915], ["Be", 0.514, 0.0714, 0.5663], ["Be", 0.9972, 0.6859, 0.9239], ["Be", 0.2747, 0.4325, 0.666], ["O", 0.4833, 0.8283, 0.7794], ["Be", 0.0519, 0.4367, 0.5859], ["Be", 0.0251, 0.8845, 0.5649], ["Be", 0.6122, 0.1185, 0.7058], ["Be", 0.3648, 0.1152, 0.7947], ["O", 0.3898, 0.6737, 0.8414], ["Be", 0.8861, 0.6924, 0.669], ["O", 0.63, 0.1202, 0.5899], ["Be", 0.8872, 0.2771, 0.6233], ["Be", 0.6743, 0.2921, 0.9282], ["O", 0.1579, 0.8422, 0.6579], ["Be", 0.8051, 0.2601, 0.8602], ["Be", 0.0976, 0.7596, 0.8487], ["O", 0.6583, 0.5289, 0.5714], ["O", 0.974, 0.324, 0.9653], ["Be", 0.6373, 0.429, 0.8599], ["O", 0.6083, 0.7406, 0.5956], ["O", 0.3121, 0.9894, 0.7626], ["O", 0.3061, 0.2984, 0.6829], ["O", 0.2168, 0.381, 0.771], ["Be", 0.9197, 0.0547, 0.7357], ["Be", 0.4362, 0.2716, 0.7069], ["O", 0.9824, 0.7716, 0.8163], ["O", 0.4242, 0.6208, 0.5675], ["O", 0.1165, 0.1373, 0.4932], ["O", 0.2329, 0.0159, 0.5648], ["Be", 0.4304, 0.3416, 0.5487], ["O", 0.3965, 0.8837, 0.8771], ["O", 0.7589, 0.4087, 0.9479], ["O", 0.5209, 0.3336, 0.5894], ["Be", 0.3, 0.8645, 0.6596], ["Be", 0.1118, 0.6404, 0.5564], ["Be", 0.5101, 0.8277, 0.6139], ["Be", 0.6023, 0.9008, 0.7644], ["Be", 0.9487, 0.6484, 0.5977], ["Be", 0.6245, 0.9325, 0.6895], ["O", 0.8768, 0.9469, 0.7649], ["Be", 0.125, 0.7282, 0.6276], ["O", 0.1277, 0.4304, 0.8586], ["O", 0.3906, 0.8202, 0.6987], ["O", 0.4003, 0.3531, 0.9759], ["Be", 0.1018, 0.4321, 0.7959], ["O", 0.9853, 0.2773, 0.6646], ["Be", 0.9155, 0.9306, 0.9363], ["O", 0.6436, 0.1965, 0.7488], ["Be", 0.8601, 0.0822, 0.8814], ["Be", 0.4425, 0.0579, 0.6506], ["O", 0.9862, 0.3151, 0.5814], ["O", 0.8546, 0.1449, 0.8275]]}, "structure_after_r2scan": {"lattice_angstrom": [[11.106, 0.0, 0.0], [0.0, 11.106, 0.0], [0.0, 0.0, 29.133]], "sites_fractional": [["Si", 0.0134, 0.0277, 0.4784], ["Ge", 0.2325, 0.2357, 0.4785], ["Si", 0.014, 0.511, 0.4733], ["Ge", 0.2236, 0.7334, 0.4711], ["Si", 0.5086, 0.015, 0.4755], ["Ge", 0.7213, 0.2249, 0.4723], ["Si", 0.5054, 0.5123, 0.4727], ["Ge", 0.7158, 0.7261, 0.4786], ["Si", 0.1277, 0.3805, 0.4284], ["Ge", 0.3714, 0.1236, 0.4292], ["Si", 0.1094, 0.8802, 0.4301], ["Ge", 0.3722, 0.6231, 0.4264], ["Si", 0.6213, 0.3799, 0.4282], ["Ge", 0.8743, 0.1225, 0.428], ["Si", 0.6137, 0.8711, 0.4308], ["Ge", 0.8716, 0.6268, 0.4313], ["Si", 0.0025, 0.251, 0.3821], ["Ge", 0.2437, 0.9967, 0.3815], ["Si", 0.996, 0.7503, 0.382], ["Ge", 0.2477, 0.4982, 0.3789], ["Si", 0.5, 0.2503, 0.3818], ["Ge", 0.7438, 0.9946, 0.3818], ["Si", 0.4987, 0.75, 0.3808], ["Ge", 0.7503, 0.4992, 0.381], ["Si", 0.1223, 0.125, 0.3336], ["Ge", 0.3778, 0.375, 0.3336], ["Si", 0.1223, 0.625, 0.3336], ["Ge", 0.3778, 0.875, 0.3336], ["Si", 0.6223, 0.125, 0.3336], ["Ge", 0.8778, 0.375, 0.3336], ["Si", 0.6223, 0.625, 0.3336], ["Ge", 0.8778, 0.875, 0.3336], ["Si", 0.0027, 0.0, 0.2859], ["Ge", 0.2472, 0.25, 0.2859], ["Si", 0.0027, 0.5, 0.2859], ["Ge", 0.2472, 0.75, 0.2859], ["Si", 0.5027, 0.0, 0.2859], ["Ge", 0.7472, 0.25, 0.2859], ["Si", 0.5027, 0.5, 0.2859], ["Ge", 0.7472, 0.75, 0.2859], ["Si", 0.1223, 0.375, 0.2383], ["Ge", 0.3778, 0.125, 0.2383], ["Si", 0.1223, 0.875, 0.2383], ["Ge", 0.3778, 0.625, 0.2383], ["Si", 0.6223, 0.375, 0.2383], ["Ge", 0.8778, 0.125, 0.2383], ["Si", 0.6223, 0.875, 0.2383], ["Ge", 0.8778, 0.625, 0.2383], ["Si", 0.0027, 0.25, 0.1906], ["Ge", 0.2472, 0.0, 0.1906], ["Si", 0.0027, 0.75, 0.1906], ["Ge", 0.2472, 0.5, 0.1906], ["Si", 0.5027, 0.25, 0.1906], ["Ge", 0.7472, 0.0, 0.1906], ["Si", 0.5027, 0.75, 0.1906], ["Ge", 0.7472, 0.5, 0.1906], ["Si", 0.1223, 0.125, 0.143], ["Ge", 0.3778, 0.375, 0.143], ["Si", 0.1223, 0.625, 0.143], ["Ge", 0.3778, 0.875, 0.143], ["Si", 0.6223, 0.125, 0.143], ["Ge", 0.8778, 0.375, 0.143], ["Si", 0.6223, 0.625, 0.143], ["Ge", 0.8778, 0.875, 0.143], ["Si", 0.9995, 0.0052, 0.0975], ["Ge", 0.2539, 0.2457, 0.0964], ["Si", 0.0052, 0.4989, 0.0934], ["Ge", 0.2548, 0.7451, 0.094], ["Si", 0.5035, 0.9974, 0.0941], ["Ge", 0.7431, 0.2543, 0.0954], ["Si", 0.4978, 0.5072, 0.0945], ["Ge", 0.7517, 0.7404, 0.0959], ["Si", 0.1359, 0.3732, 0.0488], ["Ge", 0.3821, 0.1253, 0.0456], ["Si", 0.1257, 0.8799, 0.0541], ["Ge", 0.3869, 0.6308, 0.0392], ["Si", 0.6128, 0.3783, 0.049], ["Ge", 0.8801, 0.1362, 0.0495], ["Si", 0.6251, 0.8634, 0.0495], ["Ge", 0.8755, 0.6172, 0.0435], ["Si", 0.0198, 0.2465, 0.0039], ["Ge", 0.2237, 0.0208, 0.0031], ["Si", 0.9963, 0.77, 0.0093], ["Ge", 0.2821, 0.4671, 0.9964], ["Si", 0.4937, 0.2623, 0.999], ["Ge", 0.7747, 0.9766, 0.0102], ["Si", 0.5361, 0.7402, 0.9921], ["Ge", 0.7198, 0.5049, 0.9951], ["Be", 0.3029, 0.7668, 0.8733], ["O", 0.7486, 0.3814, 0.715], ["O", 0.5784, 0.6306, 0.4953], ["O", 0.7747, 0.767, 0.5301], ["O", 0.7331, 0.3742, 0.8319], ["O", 0.4722, 0.1158, 0.8157], ["Be", 0.938, 0.2191, 0.7948], ["Be", 0.1188, 0.0425, 0.5963], ["Be", 0.8419, 0.5864, 0.8751], ["O", 0.5714, 0.0178, 0.8909], ["O", 0.9209, 0.548, 0.9165], ["O", 0.2082, 0.6446, 0.5939], ["O", 0.5818, 0.8096, 0.8577], ["O", 0.9083, 0.1838, 0.7413], ["O", 0.3854, 0.1927, 0.8928], ["O", 0.0654, 0.5706, 0.7673], ["O", 0.3749, 0.4963, 0.6432], ["O", 0.2735, 0.7986, 0.5235], ["Be", 0.7336, 0.7896, 0.5811], ["Be", 0.2126, 0.9465, 0.805], ["O", 0.0285, 0.755, 0.574], ["Be", 0.028, 0.5288, 0.8745], ["Be", 0.6596, 0.0048, 0.6178], ["Be", 0.6756, 0.6066, 0.6098], ["Be", 0.6319, 0.4083, 0.5947], ["O", 0.7722, 0.6246, 0.7033], ["O", 0.5898, 0.1989, 0.9635], ["Be", 0.0874, 0.5256, 0.6553], ["O", 0.4974, 0.1785, 0.6697], ["O", 0.782, 0.2423, 0.5288], ["O", 0.2969, 0.0359, 0.6696], ["O", 0.9531, 0.9699, 0.5247], ["O", 0.6277, 0.5141, 0.6504], ["Be", 0.4044, 0.7156, 0.7304], ["O", 0.5685, 0.3434, 0.8927], ["O", 0.3554, 0.8396, 0.6007], ["Be", 0.832, 0.0688, 0.6558], ["Be", 0.9769, 0.8909, 0.7893], ["O", 0.9531, 0.0473, 0.9134], ["Be", 0.4322, 0.3267, 0.892], ["Be", 0.4806, 0.5021, 0.7477], ["Be", 0.2274, 0.1686, 0.662], ["Be", 0.8714, 0.008, 0.5829], ["O", 0.2464, 0.0797, 0.8326], ["Be", 0.7268, 0.4993, 0.6882], ["O", 0.3595, 0.4367, 0.8749], ["O", 0.5709, 0.5555, 0.85], ["Be", 0.1127, 0.1011, 0.819], ["O", 0.9221, 0.8085, 0.9099], ["O", 0.5241, 0.9951, 0.7248], ["Be", 0.6468, 0.9406, 0.8512], ["O", 0.1571, 0.1721, 0.615], ["Be", 0.5795, 0.11, 0.7844], ["Be", 0.8585, 0.3215, 0.737], ["Be", 0.2334, 0.0433, 0.7173], ["O", 0.1175, 0.6141, 0.4976], ["O", 0.2849, 0.665, 0.7532], ["Be", 0.6282, 0.3236, 0.7276], ["Be", 0.2825, 0.7066, 0.8016], ["Be", 0.4736, 0.1068, 0.8682], ["O", 0.0007, 0.6301, 0.6461], ["Be", 0.0601, 0.1235, 0.9284], ["Be", 0.3196, 0.3648, 0.7809], ["O", 0.4357, 0.4203, 0.5049], ["O", 0.0576, 0.2194, 0.8189], ["O", 0.7629, 0.6913, 0.867], ["O", 0.9901, 0.5477, 0.5627], ["O", 0.7391, 0.3228, 0.61], ["O", 0.4137, 0.4625, 0.7899], ["Be", 0.8113, 0.8548, 0.7206], ["O", 0.129, 0.4177, 0.6215], ["Be", 0.428, 0.5321, 0.8407], ["O", 0.0739, 0.9831, 0.795], ["Be", 0.3368, 0.8643, 0.9327], ["O", 0.0638, 0.6996, 0.9678], ["O", 0.4015, 0.1188, 0.5973], ["O", 0.4511, 0.9795, 0.527], ["Be", 0.315, 0.9182, 0.5519], ["O", 0.0902, 0.6589, 0.8834], ["O", 0.4873, 0.8289, 0.9513], ["O", 0.6699, 0.8278, 0.7217], ["O", 0.899, 0.8212, 0.683], ["Be", 0.8684, 0.4138, 0.8262], ["Be", 0.4566, 0.8021, 0.8314], ["O", 0.5368, 0.9413, 0.638], ["O", 0.8412, 0.1313, 0.6075], ["Be", 0.0052, 0.1751, 0.6965], ["O", 0.2981, 0.2521, 0.5365], ["Be", 0.2731, 0.145, 0.5735], ["O", 0.1809, 0.5207, 0.6915], ["O", 0.8022, 0.6786, 0.6138], ["O", 0.523, 0.6262, 0.7278], ["Be", 0.9729, 0.6314, 0.7968], ["O", 0.6271, 0.6329, 0.9745], ["Be", 0.4995, 0.4783, 0.6652], ["Be", 0.258, 0.1526, 0.8807], ["O", 0.1, 0.1282, 0.9834], ["Be", 0.548, 0.6259, 0.5553], ["Be", 0.4018, 0.9129, 0.7367], ["Be", 0.7297, 0.2038, 0.5799], ["O", 0.002, 0.966, 0.6048], ["O", 0.7437, 0.9864, 0.9509], ["O", 0.9514, 0.0379, 0.6837], ["Be", 0.8298, 0.8113, 0.8721], ["Be", 0.8915, 0.396, 0.9269], ["Be", 0.5125, 0.8837, 0.9002], ["Be", 0.1761, 0.6549, 0.9338], ["Be", 0.6501, 0.6844, 0.7174], ["O", 0.7045, 0.0428, 0.6752], ["O", 0.743, 0.1813, 0.9008], ["O", 0.2739, 0.7441, 0.9242], ["O", 0.2162, 0.515, 0.9435], ["Be", 0.6305, 0.6757, 0.859], ["O", 0.1389, 0.2021, 0.8991], ["O", 0.5046, 0.3911, 0.7113], ["O", 0.9183, 0.5464, 0.8335], ["Be", 0.2209, 0.268, 0.7308], ["O", 0.9314, 0.3708, 0.7789], ["Be", 0.8962, 0.3222, 0.5339], ["Be", 0.005, 0.9033, 0.6598], ["O", 0.7916, 0.9429, 0.8576], ["O", 0.3483, 0.2315, 0.7558], ["Be", 0.0671, 0.2843, 0.622], ["O", 0.9128, 0.3331, 0.8746], ["Be", 0.5106, 0.2126, 0.6141], ["Be", 0.1797, 0.5877, 0.7366], ["Be", 0.7895, 0.0126, 0.8078], ["Be", 0.6585, 0.0869, 0.928], ["Be", 0.3149, 0.7249, 0.5679], ["Be", 0.3335, 0.5681, 0.6022], ["O", 0.939, 0.4016, 0.4956], ["O", 0.7611, 0.9261, 0.5955], ["O", 0.6065, 0.1181, 0.4898], ["O", 0.6509, 0.9889, 0.7978], ["Be", 0.2341, 0.4514, 0.894], ["O", 0.2703, 0.9778, 0.9493], ["O", 0.1438, 0.1532, 0.7115], ["Be", 0.0604, 0.2945, 0.8664], ["O", 0.2066, 0.8099, 0.8278], ["O", 0.9101, 0.8845, 0.9912], ["Be", 0.4989, 0.0701, 0.5638], ["Be", 0.9824, 0.6858, 0.9227], ["Be", 0.2583, 0.4304, 0.6619], ["O", 0.4654, 0.8297, 0.7775], ["Be", 0.0353, 0.4349, 0.5826], ["Be", 0.0079, 0.8828, 0.5613], ["Be", 0.5935, 0.1168, 0.7038], ["Be", 0.3479, 0.1153, 0.7921], ["O", 0.374, 0.6747, 0.8393], ["Be", 0.8663, 0.6895, 0.666], ["O", 0.6145, 0.1188, 0.5877], ["Be", 0.8706, 0.2757, 0.6207], ["Be", 0.6626, 0.2924, 0.9271], ["O", 0.1406, 0.8395, 0.655], ["Be", 0.7907, 0.2592, 0.8582], ["Be", 0.0851, 0.7579, 0.846], ["O", 0.6428, 0.5268, 0.5678], ["O", 0.9675, 0.3199, 0.9621], ["Be", 0.6236, 0.4275, 0.8565], ["O", 0.5925, 0.7394, 0.5921], ["O", 0.2937, 0.9881, 0.7594], ["O", 0.2872, 0.2954, 0.6789], ["O", 0.1867, 0.372, 0.7642], ["Be", 0.9049, 0.049, 0.7334], ["Be", 0.4164, 0.2699, 0.7039], ["O", 0.9764, 0.7669, 0.8115], ["O", 0.4085, 0.6201, 0.5636], ["O", 0.1056, 0.1375, 0.4906], ["O", 0.2175, 0.0148, 0.5616], ["Be", 0.4172, 0.3397, 0.5458], ["O", 0.3855, 0.8833, 0.8759], ["O", 0.7494, 0.406, 0.947], ["O", 0.5065, 0.3314, 0.5869], ["Be", 0.2834, 0.8616, 0.6563], ["Be", 0.0959, 0.639, 0.5532], ["Be", 0.4943, 0.8257, 0.6112], ["Be", 0.5843, 0.9011, 0.7622], ["Be", 0.9313, 0.6462, 0.5945], ["Be", 0.6069, 0.9308, 0.6871], ["O", 0.8609, 0.9418, 0.7626], ["Be", 0.1078, 0.7273, 0.624], ["O", 0.1187, 0.4274, 0.867], ["O", 0.3747, 0.8203, 0.6955], ["O", 0.3926, 0.3547, 0.9763], ["Be", 0.0651, 0.4309, 0.7747], ["O", 0.9685, 0.2755, 0.6622], ["Be", 0.8985, 0.9296, 0.9363], ["O", 0.6238, 0.1966, 0.7465], ["Be", 0.846, 0.0808, 0.8801], ["Be", 0.4259, 0.056, 0.6477], ["O", 0.9702, 0.3132, 0.5789], ["O", 0.8391, 0.1422, 0.8252]]}, "definitions": "The barrier for holes is the channel's valence edge less the insulator's, and that for electrons is the insulator's conduction edge less the channel's. By our own rule, the glass's valence edge passes over one filled level for every 20 anions, which in oxides usually puts it 0.2 to 0.7 eV under the highest, and with nitrogen can put it further. Its conduction edge passes over up to as many empty levels that are spread over fewer than ten atoms.", "run_times": ["r²SCAN and HSE06 on the channel's crystal in our DFT code (8 atoms): 40 s on 16 vCPUs (AMD EPYC).", "melt, quench and vibrations of the glass with PET-MAD, 6 runs (152 atoms): 3,662 to 5,825 s each on 4 vCPUs (AMD EPYC).", "r²SCAN relaxation of the glass in our DFT code, 6 runs (152 atoms): 61 to 230 s each on 16 vCPUs (AMD EPYC, Intel Xeon).", "levels of the glass in our DFT code, once with HSE06 and twice with dielectric-dependent PBE0, 6 runs (152 atoms): 126 to 235 s each on 16 vCPUs (AMD EPYC, Intel Xeon).", "melt and quench of the insulator on the channel with PET-MAD, 10 runs (280 atoms): 759 to 4,358 s each on 16 vCPUs (AMD EPYC, Intel Xeon).", "r²SCAN relaxation of the stack in our DFT code, 10 runs (280 atoms): 106 to 469 s each on 16 vCPUs (AMD EPYC, Intel Xeon)."]}